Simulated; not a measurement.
{"formula": "Ca2YSe3", "space_group": "P-3m1", "property": "relaxed structure and formation energy", "method": {"name": "r²SCAN+rVV10", "program": "dft", "known_error": "On compounds with a large volume per atom in our tests, it missed measured formation enthalpies by 0.06 eV per atom and volumes by 1.7% on average. Its competing phases and elements may have used one too. Put on one zero, their energies agreed within 0.13 meV per atom in nine of ten, but about one magnetic run in fifty ended in another state."}, "notes": ["A learned potential took the relaxation's first steps, and DFT finished it. No distortion of lower symmetry was looked for, except any that an order of spins or orbitals brings, so the crystal may be unstable against one.", "The hull is built from a list of measured and predicted phases of these elements, in the same method. Most of those were relaxed by a learned potential and then loosely by DFT, which in a few left the potential's cell as it was.", "In our tests the cohesive energies of 22 transition metals missed by 0.4 eV per atom on average, and a compound carries its elements' errors in proportion.", "The states at the Fermi level are averaged over about 0.1 eV.", "A label such as Se1 counts that element's sites, in the structure's order.", "The formation energy is relative to fcc Ca, hcp Y (ferromagnetic in r²SCAN+rVV10, unlike the real metal; the moments lower that metal by about 40 meV per Y atom) and trigonal Se.", "Our list of phases has no other structure of this formula, so none was compared."], "values": {"formation_energy_eV_per_atom": -2.23, "energy_above_hull_meV_per_atom": 10, "cohesive_energy_eV_per_atom": 5.04, "band_gap_eV": 0.0, "states_at_fermi_level_per_eV_per_atom": 0.23, "unenhanced_sommerfeld_coefficient_mJ_per_K2_per_mol_of_atoms": 0.54, "density_g_per_cm3": 4.53, "volume_Å3_per_atom": 24.81, "magnetic_order": "none", "dimensions_of_bonding": 3, "is_polar": false, "nearest_neighbours_Å": {"Y–Se": 2.9, "Ca–Se": 2.92}, "neighbours": {"Ca": "6 Se (3 at 2.92 and 3 at 2.93 Å) [CaSe₆ octahedron]", "Y": "6 Se at 2.90 Å [YSe₆ octahedron]", "Se1": "6 Ca at 2.92 Å", "Se2": "3 Y at 2.90 Å and 3 Ca at 2.93 Å"}, "lowest_mixture_of_other_formulas": [{"formula": "CaSe", "space_group": "Fm-3m", "share_of_atoms": 0.5, "formation_energy_eV_per_atom": -2.337, "structure_is_from": "the Materials Project"}, {"formula": "CaY2Se3", "space_group": "P-3m1", "share_of_atoms": 0.5, "formation_energy_eV_per_atom": -2.143, "structure_is_from": "OQMD"}], "energy_above_that_mixture_meV_per_atom": 10}, "structure": {"cell": {"a": 4.108, "c": 10.186}, "sites": [["Ca", "2d", "1/3", "2/3", 0.3328], ["Y", "1a", 0, 0, 0], ["Se", "1b", 0, 0, 0.5], ["Se", "2d", "1/3", "2/3", 0.8367]], "relaxed_in": "r²SCAN+rVV10", "before_relaxation": {"source": "a calculated one from the Open Quantum Materials Database", "space_group": "P-3m1", "cell": {"a": 4.13, "c": 10.239}, "sites": [["Ca", "2d", "1/3", "2/3", 0.3331], ["Y", "1a", 0, 0, 0], ["Se", "1b", 0, 0, 0.5], ["Se", "2d", "1/3", "2/3", 0.8364]]}}, "notes_on_the_results": {"notes": ["Through its 6 Se, Ca shares edges with 9 Ca and 3 Y, and corners with 3 Ca (Ca–Se–Ca 180°) and 3 Y. Through its 6 Se, Y shares edges with 6 Ca and 6 Y, and corners with 6 Ca.", "The relaxed crystal is itself among the listed phases, one from OQMD.", "No lower state came from starting with parallel or opposed spins."]}, "run_times": {"relaxation_and_ground_state": ["The learned potential PET-MAD, first guess at the structure, which DFT may not use (6 atoms): 12 s on 4 vCPUs (Intel Xeon).", "r²SCAN+rVV10 single point, 10 runs: from 5 s (6 atoms, 243 k-points, light settings) to 49 s (12 atoms, 144 k-points, spin-polarised, light settings) on 4 vCPUs, summing to 2.4 min.", "r²SCAN+rVV10 relaxation (6 atoms, 243 k-points, 5 steps): 10 s on 4 vCPUs (Intel Xeon 6975P-C).", "r²SCAN+rVV10 single point with band energies (6 atoms, 400 k-points, bands at 192 k-points): 15 s on 4 vCPUs (Intel Xeon 6975P-C).", "Together these used 12 vCPU-minutes."]}}